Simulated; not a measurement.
{"formula": "Na2ThSnSe4", "space_group": "P2/m", "property": "spin–orbit splittings at the band edges", "method": {"name": "r²SCAN with spin–orbit coupling", "program": "dft", "known_error": "In our tests on 11 semiconductors with no atom heavier than tellurium, r²SCAN's split-off energies were typically 5% under the measured ones (in Carrier and Wei, arXiv:cond-mat/0403409), while its gaps are usually too narrow, and its spin splittings have had only one test against measurement (Sakano et al., arXiv:1205.3005)."}, "notes": ["The bands, and so the gap, were made self-consistent with spin–orbit coupling, with no atom moved.", "The crystal has an inversion, which with time reversal keeps every level twofold, so no band's spins are split.", "Coordinates of k are in the reciprocal axes of the conventional cell.", "The remaining notes are on the crystal's structure and ground state.", "The gap in r²SCAN+rVV10 is typically 20 to 30% too narrow, by our tests."], "values": {"r²SCAN_gap_without_the_coupling_eV": 1.31, "r²SCAN_gap_with_the_coupling_eV": 1.3, "valence_top_at": "near k = (0.01, 0.06, −0.5)", "conduction_bottom_at": "Γ", "valence_spin_splitting_meV": 0, "valence_spin_splitting_coefficient_α_eV_Å": 0, "conduction_spin_splitting_meV": 0, "conduction_spin_splitting_coefficient_α_eV_Å": 0}, "structure": {"cell": {"a": 7.192, "b": 4.272, "c": 7.459, "beta": 109.41}, "sites": [["Na", "1a", 0, 0, 0], ["Na", "1f", 0, 0.5, 0.5], ["Th", "1e", 0.5, 0.5, 0], ["Sn", "1g", 0.5, 0, 0.5], ["Se", "2m", 0.2619, 0, 0.7608], ["Se", "2n", 0.2618, 0.5, 0.2427]], "relaxed_in": "r²SCAN+rVV10", "starting_structure": "a calculated one from the Alexandria database"}, "ground_state": {"method": "r²SCAN+rVV10", "program": "dft", "energy_above_hull_meV_per_atom": 32, "magnetic_order": "none"}, "notes_on_the_results": {"notes": ["Without the coupling, neither edge is a threefold level that lies clear of the other bands, so no split-off energy is given."]}, "run_times": {"this_property": ["r²SCAN single point, 2 runs (8 atoms): 15 s (48 k-points) and 21 s (180 k-points) on 4 vCPUs (Intel Xeon).", "r²SCAN single point with band energies, 3 runs (8 atoms, 48 k-points): from 10 s (bands at 10 k-points) to 27 s (bands at 109 k-points) on 4 vCPUs (Intel Xeon), summing to 53 s.", "r²SCAN+SOC single point with band energies (8 atoms, 48 k-points, with a search for the band edges over many further k-points): 11 s on 16 vCPUs (Intel Xeon).", "Together these used 8.9 vCPU-minutes."]}}